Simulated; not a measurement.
{"formula": "PdAu14In", "space_group": "Amm2", "property": "electric field gradients and quadrupole couplings", "method": {"name": "r²SCAN", "program": "dft", "known_error": "In our tests on 74 crystals, 83 quadrupole couplings of various elements lay typically 10% from the measured ones, and within 25% four times in five, though small ones can be far off."}, "notes": ["Spin–orbit coupling is left out, which can move the gradients at and beside Au and In. In our tests it moved some heavy elements' by next to nothing, and Bi's in Bi₂Se₃ by over half."], "caution": "Some of these results are doubtful; see the notes after them.", "values": {"sites": null}, "structure": {"cell": {"a": 9.652, "b": 5.759, "c": 10.101}, "sites": [["Pd", "2a", 0, 0, 0], ["Au", "2b", 0.5, 0, 0.1668], ["Au", "2b", 0.5, 0, 0.6666], ["Au", "4c", 0.2485, 0, 0.8336], ["Au", "4c", 0.2507, 0, 0.3326], ["Au", "4d", 0, 0.2489, 0.2499], ["Au", "4e", 0.5, 0.2498, 0.4172], ["Au", "8f", 0.2485, 0.2488, 0.0824], ["In", "2a", 0, 0, 0.4999]], "relaxed_in": "r²SCAN", "starting_structure": "a calculated one from the Alexandria database"}, "ground_state": {"method": "r²SCAN", "program": "dft", "energy_above_hull_meV_per_atom": 10, "magnetic_order": "none"}, "notes_on_the_results": {"notes": ["The gradients are for atoms at rest. Vzz is the tensor's principal value of largest size, in 10²¹ V/m², and η its asymmetry. C_Q is the size of eQVzz/h, for ¹⁹⁷Au, which has spin 3/2 and Q = +547 mb (Stone, IAEA, INDC(NDS)-0833, 2021). A site's number counts its element's sites in the structure's order. None is given as a value, since a gradient at Au didn't settle.", "At Au1, Vzz = +3.27 along a and η = 0.06, so ¹⁹⁷Au has C_Q = 43.3 MHz and its NQR line at 21.7 MHz. A coarser mesh of k-points changes it by 12%.", "At Au2, Vzz = +2.26 along a and η = 0.73, so ¹⁹⁷Au has C_Q = 29.8 MHz and its NQR line at 16.2 MHz. A coarser mesh of k-points changes it by 24%.", "The gradient at Au3 didn't settle, since its Vzz of about +1.22 changes by 0.40 on a coarser mesh of k-points.", "At Au4, Vzz = +5.98 along its bonds to Au and In and η = 0.03, so ¹⁹⁷Au has C_Q = 79.1 MHz and its NQR line at 39.5 MHz. A coarser mesh of k-points changes it by 8%.", "At Au5, Vzz = +10.00 towards a neighbouring In and η = 0.56, so ¹⁹⁷Au has C_Q = 132 MHz and its NQR line at 69.5 MHz. A coarser mesh of k-points changes it by 6%.", "At Au6, Vzz = +1.83 along a and η = 0.71, so ¹⁹⁷Au has C_Q = 24.2 MHz and its NQR line at 13.1 MHz. A coarser mesh of k-points changes it by 16%.", "At Au7, Vzz = +5.51 along its bonds to Au and In and η = 0.50, so ¹⁹⁷Au has C_Q = 72.9 MHz and its NQR line at 37.9 MHz. A coarser mesh of k-points changes it by 7%.", "By Löwdin's projections, Au4's d orbitals hold 9.76 electrons, and dxy + dx²−y² − (dxz + dyz)/2 − dz² is +0.02, with z along the axis of Vzz; Au5's d orbitals hold 9.74 electrons, and dxy + dx²−y² − (dxz + dyz)/2 − dz² is +0.04, with z along the axis of Vzz; Au7's d orbitals hold 9.76 electrons, and dxy + dx²−y² − (dxz + dyz)/2 − dz² is +0.02, with z along the axis of Vzz. These counts move charge from anions to cations, so they compare only between sites with like neighbours, and to about 0.03 electron. A positive imbalance makes Vzz more positive, but uneven p orbitals, which aren't counted, often outweigh it.", "Vzz at other sites: Pd +4.84, In −3.87.", "At another element's site that isn't called unsure, a coarser mesh of k-points may change the gradient by up to a quarter, or by 0.04 × 10²¹ V/m² where it is small."]}, "run_times": {"this_property": ["r²SCAN single point with electric field gradients, 2 runs (16 atoms, 800 eV cutoff): 58 s (320 k-points) and 2.4 min (847 k-points) on 16 vCPUs (Intel Xeon).", "r²SCAN single point (16 atoms, 768 k-points): 99 s on 16 vCPUs (Intel Xeon).", "Together these used 80 vCPU-minutes."]}}